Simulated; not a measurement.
{"material": "amorphous SiO₂/largely crystalline HfO₂ with an oxide layer of 75% Dy and 25% Sc", "family": "dipole layers between amorphous silica and largely crystalline hafnia", "design": {"dopant": "Sc", "codopant": "Dy", "share": 75}, "added_cations_1e14_per_cm2": {"Dy": 5.44, "Sc": 1.81}, "method": "Learned potentials made this structure. NEP89 quenched the two films, and PET-MAD relaxed them, and then, with every mass set to 25 u, melted the middle of the stack at 5000 K, held it at 3200 K for 4.5 ps, cooled it to 1400 K in 9 ps and then to 100 K, and relaxed it. r²SCAN in our DFT code at 500 eV (PAW, Γ point, dipole correction) then relaxed it for up to 12 steps, towards 0.12 eV/Å. Atoms tagged 0 stayed where the potentials put them, and those tagged 2 moved as one body. The undoped stacks' and crystalline oxides' values were calculated beforehand in our DFT code, with the same PAW files. A threshold shift is the vacuum step of a blank, which is the same stack with a layer of HfO₂, less this stack's. The learned potential is poor for open 4f shells, so it melted Y in place of Dy, and only the DFT relaxation tells the two apart. There Dy is trivalent, with its 4f electrons held in the core, so their levels are left out of the gap.", "check_against_measurements": "This method missed its check: for six elements, differences between mean shifts were 0.32 V off, where 0.25 was allowed and predicting no change gives 0.44. That supports a large change's direction, and not its size. The other quantities are unchecked. Measured with Dy alone, in other stacks: about −0.25 V from a 1 nm cap, of which an unknown share reached the interface (Van Elshocht et al., Journal of Vacuum Science and Technology B 27, 209, 2009). Measured with Sc alone, in other stacks: −0.05 V for a whole film of its oxide, with fixed charge taken out (Adachi et al., ECS Transactions 11(4), 157, 2007).", "limits": "There is no silicon channel, gate metal or fixed charge, and the layer was put at the interface by hand. The potentials have no explicit long-range electrostatics. PET-MAD's energies favour large dipoles more than r²SCAN's do, so it probably exaggerates differences between layers. The slab's free faces can set its gap. The melt's height is fixed by an assumed volume for each oxide, which the added thickness mostly repeats.", "note": "This is one small glass. Its step scatters from glass to glass by 0.6 to 1.2 V, depending on the layer, so only the mean of many is a prediction. A state's shares are as our DFT code divides it among the atoms, and another division would give other shares.", "caution": "Some of these results are doubtful; see the notes after them.", "zero_of_the_shifts": "The blank only adds HfO₂ to HfO₂, which should shift nothing, yet its vacuum step lies 0.26 ± 0.05 V from that of the stack with no layer, for an unknown cause. So the zero of these shifts is unsure by about that much, and those from the blank were mostly more negative than the measured ones.", "threshold_shift_of_all_cells_V": {"mean": -0.432, "standard_error": 0.078, "cells": 127, "mean_from_the_stack_with_no_layer": -0.169}, "r2SCAN": {"vacuum_step_hafnia_less_silica_eV": -0.988, "slab_gap_eV": 4.2, "highest_filled_state_shares": {"O": 0.96, "Si": 0.01, "Hf": 0.02, "Dy": 0.02, "Sc": 0.0}, "lowest_empty_state_shares": {"O": 0.34, "Si": 0.02, "Hf": 0.08, "Dy": 0.1, "Sc": 0.46}, "threshold_shift_V": 0.441, "largest_force_left_eV_per_angstrom": 0.074, "dopants": {"Dy": {"effective_coordination_number": 5.1, "oxygen_bond_angstrom": 2.263, "share_of_its_oxygens_on_Si": 0.74, "share_of_its_oxygens_on_Hf": 0.44}, "Sc": {"effective_coordination_number": 4.83, "oxygen_bond_angstrom": 2.081, "share_of_its_oxygens_on_Si": 0.8, "share_of_its_oxygens_on_Hf": 0.3}}, "Si_O_Si_bridges": 37, "oxygens_on_one_Si": 22, "O_O_bonds": 0}, "structure_from_the_learned_potentials": {"cell_angstrom": [10.5, 10.5, 29.0], "elements": "O O Si Si O O O O O Si O O O Si Si Si O O Si O Si O O Si O Si O Si O O O O O O O Si Si O Si O Si Si Si O O O Si Si O Si O O O O Si O O Si O O O O O O Si O O O O O Si O Hf O O O O Hf Hf Hf O O O O O Hf O Hf O Hf O O O O Hf Hf O O Hf O O O Hf Hf Hf O O O O Hf O O Hf O O Hf Hf O O O O O O O O Hf O Hf O O O O Hf O O O Hf Hf O Hf O O Hf O O O Dy O O Dy Dy O O O O Sc Sc O O O Dy O Dy Dy", "tags": "01011100010100111110101100111011011000000010000101000001101110110101001122121222111121212111222212121112122211222112112212211112111212212221121211111111111111111111", "positions_angstrom": [[4.548, 9.423, 6.29], [9.631, 3.785, 9.377], [1.286, 8.733, 8.899], [0.966, 0.972, 9.922], [3.808, 4.3, 15.259], [3.947, 0.653, 10.512], [8.358, 1.677, 8.46], [8.595, 7.397, 7.754], [8.01, 4.345, 7.566], [4.681, 7.32, 9.989], [7.079, 8.586, 5.801], [10.11, 0.816, 10.773], [4.397, 6.359, 8.677], [4.321, 5.8, 7.181], [5.309, 10.271, 10.507], [2.537, 3.334, 15.11], [9.047, 8.918, 9.985], [10.068, 4.67, 11.79], [8.962, 4.664, 10.6], [0.946, 1.65, 8.442], [9.34, 7.498, 9.214], [2.76, 8.645, 8.212], [7.484, 4.203, 11.011], [4.571, 8.559, 16.68], [8.089, 6.135, 5.574], [7.242, 4.876, 6.221], [5.627, 9.907, 12.071], [3.584, 2.156, 9.98], [5.223, 8.855, 9.706], [6.336, 0.711, 5.318], [6.299, 0.914, 9.861], [3.271, 7.55, 10.807], [6.229, 2.314, 7.358], [3.497, 7.332, 16.709], [3.131, 8.14, 13.502], [0.662, 1.818, 6.832], [0.393, 9.435, 6.224], [3.767, 2.085, 8.292], [6.037, 2.273, 5.76], [2.039, 2.406, 6.256], [8.977, 3.139, 8.029], [6.831, 1.205, 8.358], [9.435, 9.89, 11.295], [0.237, 0.528, 5.926], [6.647, 10.227, 7.737], [4.456, 2.57, 5.619], [3.451, 2.866, 6.875], [7.0, 9.838, 12.984], [1.895, 8.942, 5.783], [2.855, 7.088, 12.317], [9.952, 2.892, 6.747], [6.951, 3.549, 5.249], [3.434, 4.455, 7.157], [9.718, 8.455, 5.631], [8.378, 7.651, 6.166], [1.976, 2.14, 10.57], [3.67, 5.664, 12.656], [3.227, 8.516, 6.638], [6.647, 0.092, 14.392], [1.342, 6.5, 12.226], [10.24, 8.964, 12.317], [3.613, 6.975, 6.31], [4.182, 3.431, 10.764], [5.701, 6.493, 10.899], [6.135, 9.835, 6.24], [8.887, 6.304, 10.219], [0.512, 7.299, 9.076], [6.274, 4.948, 13.705], [0.296, 9.447, 7.838], [5.799, 5.492, 6.615], [7.374, 4.998, 14.933], [1.496, 9.917, 9.993], [1.36, 10.48, 22.222], [5.194, 8.735, 21.742], [9.026, 7.08, 19.543], [10.491, 10.484, 23.694], [1.084, 6.989, 20.12], [9.197, 1.73, 23.322], [1.359, 6.981, 22.22], [9.197, 8.729, 23.324], [0.824, 5.726, 17.906], [8.607, 7.963, 16.942], [5.84, 8.358, 17.74], [0.161, 7.243, 15.011], [5.24, 6.984, 23.701], [7.51, 6.784, 18.129], [8.051, 10.48, 23.75], [4.872, 5.109, 19.653], [2.472, 1.73, 21.938], [10.173, 5.328, 19.544], [3.906, 3.353, 19.922], [8.879, 5.362, 14.433], [10.492, 6.983, 23.695], [8.051, 3.481, 23.749], [3.944, 8.729, 23.326], [6.608, 6.981, 22.227], [6.261, 1.988, 17.821], [10.444, 5.236, 21.737], [2.169, 10.43, 17.916], [7.72, 1.731, 21.938], [0.765, 8.674, 17.964], [8.887, 2.044, 17.728], [7.611, 3.548, 18.284], [1.359, 3.481, 22.221], [5.06, 8.589, 19.717], [8.051, 6.98, 23.751], [5.24, 10.482, 23.699], [7.72, 5.232, 21.938], [3.877, 6.868, 19.948], [5.199, 1.767, 19.522], [7.722, 8.73, 21.938], [5.24, 3.482, 23.701], [3.944, 5.23, 23.327], [9.033, 10.412, 19.534], [1.091, 3.62, 19.962], [3.944, 1.729, 23.327], [10.009, 1.668, 19.477], [6.432, 7.06, 20.005], [10.445, 8.735, 21.738], [5.194, 5.235, 21.743], [3.294, 5.095, 18.3], [10.491, 3.482, 23.693], [2.799, 3.481, 23.749], [0.988, 1.591, 18.159], [2.88, 1.846, 14.559], [10.18, 8.846, 19.715], [6.422, 3.423, 20.058], [6.609, 10.48, 22.227], [5.908, 10.428, 20.039], [9.058, 3.555, 19.771], [8.83, 5.189, 17.776], [2.799, 10.48, 23.749], [2.418, 6.936, 18.507], [10.444, 1.735, 21.736], [2.473, 8.731, 21.934], [1.133, 10.365, 20.041], [9.196, 5.23, 23.323], [6.608, 3.481, 22.227], [5.193, 1.736, 21.743], [2.382, 3.221, 18.49], [3.939, 10.055, 16.612], [2.798, 6.98, 23.748], [10.347, 8.86, 16.103], [2.472, 5.231, 21.936], [1.384, 4.084, 14.145], [3.483, 1.424, 18.457], [3.212, 10.202, 14.533], [6.802, 6.318, 15.796], [8.861, 10.074, 15.641], [4.562, 6.171, 14.727], [9.788, 6.924, 12.896], [6.229, 5.168, 18.165], [1.702, 3.481, 16.532], [7.568, 8.337, 13.424], [1.474, 10.086, 15.928], [7.294, 8.507, 15.381], [5.694, 4.726, 11.67], [3.289, 8.967, 18.831], [8.11, 10.498, 12.017], [5.242, 8.422, 15.21], [1.717, 4.307, 12.047], [7.495, 3.619, 15.842], [0.066, 5.11, 15.906], [7.593, 1.362, 16.054]]}, "structure_after_r2SCAN": {"cell_angstrom": [10.5, 10.5, 29.0], "elements": "O O Si Si O O O O O Si O O O Si Si Si O O Si O Si O O Si O Si O Si O O O O O O O Si Si O Si O Si Si Si O O O Si Si O Si O O O O Si O O Si O O O O O O Si O O O O O Si O Hf O O O O Hf Hf Hf O O O O O Hf O Hf O Hf O O O O Hf Hf O O Hf O O O Hf Hf Hf O O O O Hf O O Hf O O Hf Hf O O O O O O O O Hf O Hf O O O O Hf O O O Hf Hf O Hf O O Hf O O O Dy O O Dy Dy O O O O Sc Sc O O O Dy O Dy Dy", "tags": "01011100010100111110101100111011011000000010000101000001101110110101001122121222111121212111222212121112122211222112112212211112111212212221121211111111111111111111", "positions_angstrom": [[4.548, 9.423, 6.29], [9.719, 3.781, 9.313], [1.286, 8.733, 8.899], [0.929, 0.94, 9.912], [3.813, 3.906, 14.985], [3.932, 0.57, 10.451], [8.358, 1.677, 8.46], [8.595, 7.397, 7.754], [8.01, 4.345, 7.566], [4.725, 7.32, 9.956], [7.079, 8.586, 5.801], [10.079, 0.763, 10.767], [4.397, 6.359, 8.677], [4.321, 5.8, 7.181], [5.305, 10.209, 10.414], [2.504, 3.007, 14.802], [9.018, 8.887, 9.957], [10.024, 4.542, 11.726], [8.967, 4.602, 10.517], [0.946, 1.65, 8.442], [9.346, 7.476, 9.205], [2.76, 8.645, 8.212], [7.47, 4.117, 10.772], [4.566, 8.151, 16.332], [8.089, 6.135, 5.574], [7.242, 4.876, 6.221], [5.605, 9.73, 11.939], [3.569, 2.076, 9.951], [5.258, 8.826, 9.562], [6.336, 0.711, 5.318], [6.286, 0.906, 9.853], [3.307, 7.57, 10.727], [6.229, 2.314, 7.358], [3.513, 6.904, 16.389], [2.984, 7.947, 13.37], [0.662, 1.818, 6.832], [0.393, 9.435, 6.224], [3.767, 2.085, 8.292], [6.037, 2.273, 5.76], [2.039, 2.406, 6.256], [8.977, 3.139, 8.029], [6.831, 1.205, 8.358], [9.431, 9.814, 11.287], [0.237, 0.528, 5.926], [6.647, 10.227, 7.737], [4.456, 2.57, 5.619], [3.451, 2.866, 6.875], [6.963, 9.565, 12.845], [1.895, 8.942, 5.783], [2.79, 6.958, 12.141], [9.952, 2.892, 6.747], [6.951, 3.549, 5.249], [3.434, 4.455, 7.157], [9.718, 8.455, 5.631], [8.378, 7.651, 6.166], [1.97, 2.074, 10.56], [3.608, 5.526, 12.437], [3.227, 8.516, 6.638], [6.542, -0.304, 14.283], [1.304, 6.362, 11.918], [10.251, 8.859, 12.262], [3.613, 6.975, 6.31], [4.158, 3.364, 10.697], [5.74, 6.489, 10.866], [6.135, 9.835, 6.24], [8.916, 6.261, 10.203], [0.512, 7.299, 9.076], [6.239, 4.662, 13.456], [0.296, 9.447, 7.838], [5.799, 5.492, 6.615], [7.366, 4.674, 14.661], [1.488, 9.902, 10.0], [1.354, 9.998, 21.857], [5.189, 8.252, 21.378], [9.032, 6.613, 19.213], [10.486, 10.002, 23.33], [1.09, 6.52, 19.77], [9.191, 1.248, 22.957], [1.354, 6.498, 21.856], [9.191, 8.246, 22.96], [0.83, 5.304, 17.559], [8.648, 7.549, 16.648], [5.855, 7.955, 17.376], [0.202, 6.878, 14.731], [5.234, 6.501, 23.336], [7.516, 6.326, 17.78], [8.046, 9.998, 23.386], [4.872, 4.646, 19.295], [2.466, 1.248, 21.573], [10.188, 4.874, 19.195], [3.919, 2.885, 19.565], [8.832, 5.122, 14.154], [10.487, 6.501, 23.33], [8.046, 2.999, 23.384], [3.938, 8.247, 22.961], [6.603, 6.498, 21.862], [6.284, 1.553, 17.47], [10.439, 4.754, 21.373], [2.162, 9.984, 17.63], [7.714, 1.248, 21.574], [0.78, 8.217, 17.621], [8.912, 1.617, 17.4], [7.629, 3.105, 17.979], [1.354, 2.998, 21.856], [5.077, 8.128, 19.358], [8.045, 6.497, 23.387], [5.234, 10.0, 23.335], [7.715, 4.749, 21.573], [3.892, 6.409, 19.598], [5.211, 1.297, 19.157], [7.717, 8.248, 21.574], [5.235, 3.0, 23.336], [3.938, 4.748, 22.962], [9.045, 9.949, 19.177], [1.101, 3.168, 19.614], [3.939, 1.247, 22.963], [10.007, 1.217, 19.14], [6.436, 6.593, 19.639], [10.44, 8.252, 21.374], [5.188, 4.753, 21.379], [3.295, 4.641, 17.96], [10.486, 3.0, 23.328], [2.794, 2.999, 23.384], [1.002, 1.151, 17.852], [2.794, 1.56, 14.155], [10.166, 8.367, 19.357], [6.426, 2.942, 19.712], [6.603, 9.997, 21.863], [5.922, 9.963, 19.683], [9.062, 3.105, 19.457], [8.844, 4.74, 17.449], [2.794, 9.998, 23.385], [2.431, 6.488, 18.171], [10.439, 1.253, 21.371], [2.467, 8.248, 21.57], [1.141, 9.881, 19.685], [9.19, 4.748, 22.958], [6.602, 2.999, 21.862], [5.188, 1.254, 21.378], [2.391, 2.764, 18.148], [3.913, 9.629, 16.292], [2.793, 6.498, 23.383], [10.357, 8.498, 15.791], [2.466, 4.748, 21.572], [1.38, 3.862, 13.888], [3.498, 0.967, 18.108], [3.159, 9.948, 14.265], [6.793, 5.937, 15.587], [8.841, 9.679, 15.343], [4.53, 5.805, 14.49], [9.758, 6.736, 12.69], [6.244, 4.697, 17.834], [1.667, 3.059, 16.213], [7.565, 8.059, 13.179], [1.442, 9.762, 15.653], [7.282, 8.152, 15.172], [5.689, 4.631, 11.464], [3.308, 8.513, 18.502], [8.084, 10.375, 12.01], [5.251, 7.987, 14.88], [1.714, 4.178, 11.823], [7.525, 3.257, 15.486], [0.027, 4.757, 15.585], [7.617, 1.025, 15.716]]}, "notes_on_the_results": {"known_limit": "Where our DFT code holds a lanthanide's 4f shell in the core, it uses pslibrary's PAW files with an added f projector. That projector was set by agreement with VASP, so a repeat in VASP isn't wholly independent. "}, "run_times": ["melt and quench of 2 cells with the learned potential PET-MAD, 64 runs (164 atoms): 2,870 to 5,125 s each on 4 vCPUs (AMD EPYC).", "r²SCAN relaxation in our DFT code, 128 runs (164 atoms): 122 to 1,159 s each on 16 vCPUs (AMD EPYC, Intel Xeon).", "HSE06 single point in our DFT code, 4 runs (164 atoms): 461 to 818 s each on 16 vCPUs (AMD EPYC, Intel Xeon)."]}